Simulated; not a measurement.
{"formula": "ZnGa2Te4", "space_group": "I-4", "property": "doping limits", "method": {"name": "r²SCAN+rVV10 supercells of the charged native defects, at one k-point, corrected for their size, and set against HSE06's band edges", "program": "VASP 6.6.1, with our DFT code for the band edges and the permittivity, and pydefect 0.10.1 for the correction", "known_error": "Where two crystals' limits differed by 0.75 eV or more, the one with the lower value had reached the higher measured carrier density in 26 of 26 p-type pairs, mostly against three oxides, and 36 of 47 n-type ones, and in wide gaps the limits can be too hopeful by 0.7 eV or more."}, "notes": ["The limits are from vacancies of Zn, Ga and Te; interstitial Zn, Ga and Te; the antisites Te on Zn, Te on Ga, Zn on Te, Ga on Te, Ga on Zn and Zn on Ga. Net charges are in brackets, with any spin. With its electrons paired, each is taken at its usual charges, or, if it has none, at growing charges of both signs, up to one that is too great for it, and beyond 4 only as far as its ions' full charges lead. Unpaired electrons are tried where one of those states has a level for them. A listed state needn't be the defect's stable one anywhere in the gap, and at a high charge may include carriers that the host traps beside it. The supercell has 56 atoms, and its images lie 11.9 Å apart. There, at one mean-value k-point, away from Γ, VASP relaxed 57 defect structures with PBEsol, and then, with r²SCAN+rVV10, each defect's best at each charge that it held. A relaxation stops, often at its first step in the second functional, once it is predicted to gain under 4 meV more in the first or 8 meV in the second, and that gain is counted. One that runs out of steps may have up to 50 meV left. The size correction (after Kumagai and Oba) uses a static permittivity of 11.4 to 11.9 by axis.", "A limit is the Fermi level at which the first of these native defects costs nothing, and says nothing of whether a dopant dissolves or is shallow.", "The remaining notes are on the crystal's structure and ground state.", "The gap in r²SCAN+rVV10 is typically 20 to 30% too narrow, by our tests.", "With spin–orbit coupling a gap in r²SCAN+rVV10 is usually too narrow, so it needn't be nearer the real one than the gap without."], "values": {"host_band_gap_eV": 1.8, "p_type_limit_above_valence_band_eV": 0.33, "n_type_limit_below_conduction_band_eV": 0.56, "growth_for_these_limits": "the best for each doping"}, "structure": {"cell": {"a": 5.971, "c": 11.811}, "sites": [["Zn", "2a", 0, 0, 0], ["Ga", "2b", 0, 0, 0.5], ["Ga", "2c", 0, 0.5, 0.25], ["Te", "8g", 0.2327, 0.2645, 0.6335]], "relaxed_in": "r²SCAN+rVV10", "starting_structure": "a calculated one from the Materials Project"}, "ground_state": {"method": "r²SCAN+rVV10", "program": "our DFT code", "energy_above_hull_meV_per_atom": 0, "magnetic_order": "none"}, "notes_on_the_results": {"notes": ["Aligned by the mean electrostatic potential, HSE06's valence-band top lies 0.21 eV below r²SCAN+rVV10's, and its conduction-band bottom 0.22 eV above r²SCAN+rVV10's, whose gap is 1.37 eV with the supercell's settings. These values leave out spin–orbit coupling, which narrows the ground state's gap by 0.27 eV. The chemical potentials are bounded by the crystal's competing phases, calculated in our DFT code with r²SCAN+rVV10 at 0 K. Any lower form of its own formula is ignored.", "p-type limit: 0.33 eV, counted from the valence-band top into the gap. With the Fermi level there, Ga on Zn (+) costs nothing. This is in the growth that favours p-type doping most, with chemical potentials, counted from the elements at 0 K, of −1.07 eV for Zn, −1.03 eV for Ga and 0.00 eV for Te, in equilibrium with elemental Te and solid ZnTe from the Materials Project.", "In that growth, with the Fermi level at the valence-band top, the formation energies, in the order in which the donors would pin it, are −0.33 eV for Ga on Zn (+), −0.24 eV for interstitial Zn (2+), 0.31 eV for interstitial Ga (3+), 0.96 eV for Te on Zn (2+), 1.20 eV for interstitial Ga (2+, spin 1/2), 0.87 eV for Te on Ga (+), 1.81 eV for the Te vacancy (2+), 1.04 eV for Te on Zn (+, spin 1/2), 3.36 eV for Ga on Te (3+), 3.10 eV for Zn on Te (2+), 1.68 eV for interstitial Ga (+), 2.75 eV for Ga on Te (+) and 3.04 eV for Zn on Te (+, spin 1/2). Where a defect costs more at a greater charge, by these energies it never takes that charge with the Fermi level in the gap. Ga on Zn (+) has 4 Te at 2.66 Å, where Zn had 4 Te at 2.65 Å.", "n-type limit: 0.56 eV, counted from the conduction-band bottom into the gap. With the Fermi level there, the Zn vacancy (2−) and Zn on Ga (−) cost nothing. This is in the growth that favours n-type doping most, with chemical potentials, counted from the elements at 0 K, of −0.92 eV for Zn, −0.56 eV for Ga and −0.27 eV for Te, in equilibrium with solid GaTe from the Materials Project.", "In that growth, with the Fermi level at the conduction-band bottom, the formation energies, in the order in which the acceptors would pin it, are −1.12 eV for the Zn vacancy (2−), −0.56 eV for Zn on Ga (−), −0.53 eV for the Ga vacancy (3−), 0.07 eV for the Ga vacancy (2−, spin 1/2), 0.21 eV for the Zn vacancy (−, spin 1/2), 1.19 eV for Ga on Te (3−), 0.59 eV for Ga on Zn (−), 1.23 eV for the Te vacancy (2−), 1.94 eV for Zn on Te (2−), 2.52 eV for interstitial Te (2−), 1.26 eV for Ga on Te (−), 1.58 eV for the Te vacancy (−, spin 1/2), 2.22 eV for Zn on Te (−, spin 1/2) and 2.70 eV for interstitial Te (−, spin 1/2). Around the Zn vacancy (2−), its 4 nearest Te (at first 2.65 Å away) move about 0.2 Å inwards.", "Te on Zn (4+), Te on Zn (3+), Te on Ga (3+), Te on Ga (2+), Zn on Te (4+), Zn on Te (3+), Ga on Te (5+), Ga on Te (2+) and Ga on Te (4+) are left out, since each doesn't hold that charge here, and takes electrons from the valence band or from distant atoms. Zn on Te (4−), Zn on Te (3−) and Ga on Te (2−) are left out, since each doesn't hold that charge here, and gives electrons to the conduction band or to distant atoms. Whether a defect holds a charge was tested only in PBEsol or r²SCAN, so a state that is left out might be held with the Fermi level between r²SCAN's band edge and HSE06's. A hole or an electron in a wide orbital that is made of a band's own states is taken to move with that band's edge from r²SCAN to HSE06. The formation energies above include that change, which is 0.21 eV for the Zn vacancy (−, spin 1/2)."]}, "run_times": {"this_property": ["Our DFT code, r²SCAN single point, 2 runs (7 atoms): 6 s (4×4×4 k-mesh) and 13 s (200 k-points) on 4 vCPUs.", "Our DFT code, r²SCAN single point with band energies, 2 runs (7 atoms, 4×4×4 k-mesh): 8 s (bands at 27 k-points) and 18 s (bands at 62 k-points) on 4 vCPUs.", "Our DFT code, HSE06 single point with band energies (7 atoms, 75 k-points, bands at 4 k-points): 1.8 min on 16 vCPUs (AMD EPYC).", "Our DFT code, r²SCAN single point with band energies (7 atoms, 5×5×5 k-mesh, bands at 4 k-points): 9 s on 4 vCPUs (AMD EPYC).", "Our DFT code, r²SCAN DFPT Γ-point phonons, permittivity and Born charges with their ground state (7 atoms, 75 k-points, 7×7×7 k-mesh for the density and further k-points of its own for the field's response): 65 s on 16 vCPUs (AMD EPYC).", "pydefect, finite-size charge corrections, 84 runs: 2 to 4 s each on 4 vCPUs, summing to 3.3 min.", "Its runs, timed or not, include those on the perfect crystal, and any on an element, but not those behind its hull of competing phases."]}}